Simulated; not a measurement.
{"formula": "CaZrRuO6", "space_group": "P-31c", "property": "Mössbauer parameters", "of": {"nucleus": "99Ru"}, "method": {"name": "r²SCAN", "program": "dft", "known_error": "In our tests its isomer shifts missed 11 measured ones by 0.06 mm/s on average, of a range of 1.9."}, "notes": ["The parameters are for atoms at rest. Velocities are for the γ ray of 89.4 keV. The coupling is eQVzz, for the excited level's tabulated quadrupole moment Q of +231 mb (Stone, IAEA, INDC(NDS)-0833, 2021).", "The hyperfine field rests on the calculated magnetic order, leaves out its orbital and dipolar parts, which can be as large, and isn't given as a value. In our tests on two oxides, with parallel spins, it was 0.9 and 2.9 times the measured one.", "The isomer shift is against Ru metal, from the density at the nucleus by a straight line that is fitted to the measured shifts of 11 sites. Four of those are complex ions, which we calculated in salts of our own choice. We haven't compared this nucleus's calculated couplings with measured ones.", "The gradients are those of the magnetic state, whose order, uneven filling of the orbitals or slight distortion can give a site a gradient or an asymmetry that the structure's symmetry forbids.", "The gradient at Ru depends on how its open d shell is filled, which spin–orbit coupling, left out here, can change. In our tests on four salts of Fe with nearly degenerate d orbitals, the splittings were mostly 1.6 to 3 times too large.", "The remaining notes are on the crystal's structure and ground state.", "Without a U, r²SCAN can turn an insulating oxide or halide with moments into a metal.", "r²SCAN can give a metal moments that are too large, or that the real one lacks, and can choose the wrong order."], "caution": "The crystal's structure or ground state is in some doubt; see the notes after the results.", "values": {"sites": {"Ru": {"isomer_shift_mm_per_s": 0.27, "quadrupole_coupling_mm_per_s": 0.27, "Vzz_1e21_V_per_m2": 3.52, "asymmetry": 0, "Vzz_axis": "along c", "contact_hyperfine_field_T": null}}}, "structure": {"cell": {"a": 5.305, "c": 9.761}, "sites": [["Ca", "2b", 0, 0, 0], ["Zr", "2c", "1/3", "2/3", 0.25], ["Ru", "2d", "2/3", "1/3", 0.25], ["O", "12i", 0.0246, 0.3764, 0.6404]], "relaxed_in": "r²SCAN", "starting_structure": "a calculated one from the Alexandria database"}, "ground_state": {"method": "r²SCAN", "program": "dft", "energy_above_hull_meV_per_atom": 120, "magnetic_order": "ferromagnetic"}, "notes_on_the_results": {"notes": ["At Ru the calculation gives a contact hyperfine field of −37.2 T, counted as positive along the crystal's net spin moment.", "By Löwdin's projections, Ru's d orbitals hold 5.88 electrons, and dxy + dx²−y² − (dxz + dyz)/2 − dz² is +0.05, with z along the axis of Vzz. These counts move charge from anions to cations, so they compare only between sites with like neighbours, and to about 0.03 electron. A positive imbalance makes Vzz more positive, but uneven p orbitals, which aren't counted, often outweigh it.", "The remaining notes are on the crystal's structure and ground state.", "The Ru ions lie on a symmetry axis and, by a rough count from the net moment, may have their d level partly filled. Uniform strains that split it led to no clearly lower state, but no run started from a Jahn–Teller distortion that alternates from ion to ion. So r²SCAN could have missed a gap that needs such a distortion, or an order of the orbitals or charges.", "The ground state leaves out spin–orbit coupling, which is strong on Ru, and can change or remove the moments, and with them the order and any gap."]}, "run_times": {"this_property": ["r²SCAN single point with electric field gradients, 2 runs (18 atoms, spin-polarised): 28 s (500 k-points) and 41 s (1,008 k-points) on 16 vCPUs (AMD EPYC).", "r²SCAN single point (18 atoms, 600 k-points, spin-polarised): 31 s on 16 vCPUs (AMD EPYC).", "Together these used 27 vCPU-minutes."]}}